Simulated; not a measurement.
{"formula": "Rb3NaIrO6", "space_group": "R-3c", "property": "relaxed structure and formation energy", "method": {"name": "r²SCAN", "program": "dft", "known_error": "On oxides and halides in our tests, it missed measured formation enthalpies by 0.07 eV per atom and volumes by 1% on average. Its competing phases and elements may have used any of our builds. Put on one zero, their energies agreed within 0.13 meV per atom in nine of ten, but about one magnetic run in fifty ended in another state."}, "notes": ["A learned potential took the relaxation's first steps, and DFT finished it. No distortion of lower symmetry was looked for, except any that an order of spins or orbitals brings, so the crystal may be unstable against one.", "The values with spin–orbit coupling rest on a further run, with no atom moved and the spins started along c. All the others leave it out.", "The hull is built from a list of measured and predicted phases of these elements, in the same method. Most of those were relaxed by a learned potential and then loosely by DFT, which in a few left the potential's cell as it was.", "In our tests the cohesive energies of 22 transition metals missed by 0.4 eV per atom on average, and a compound carries its elements' errors in proportion.", "The formation energy is relative to bcc Rb, bcc Na, fcc Ir and O₂ molecules.", "Our list of phases has no other structure of this formula, so none was compared.", "Its gap is called direct or indirect in the zone of the magnetic cell, which is twice as large as the crystal's primitive cell and folds its bands.", "The magnetic orders were compared without spin–orbit coupling, which is strong on Ir, and can change which is lowest.", "r²SCAN can choose the wrong magnetic order, or give one to a crystal that really has none."], "caution": "Some of these results are doubtful; see the notes after them.", "values": {"formation_energy_eV_per_atom": -1.275, "energy_above_hull_meV_per_atom": 22, "cohesive_energy_eV_per_atom": 3.77, "band_gap_eV": 0.08, "gap_is_direct": false, "least_direct_gap_eV": 0.12, "density_g_per_cm3": 4.9, "volume_Å3_per_atom": 17.48, "magnetic_order": "antiferromagnetic", "kind_of_order_is_decided_in_this_method": true, "net_moment_μB_per_formula_unit": 0.0, "formation_energy_with_spin_orbit_eV_per_atom": -1.283, "band_gap_with_spin_orbit_eV": 0.0, "dimensions_of_bonding": 3, "is_polar": false, "nearest_neighbours_Å": {"Ir–O": 1.88, "Na–O": 2.4, "Rb–O": 2.83}, "neighbours": {"Rb": "8 O at 2.83 to 3.03 Å", "Na": "6 O at 2.40 Å", "Ir": "6 O at 1.88 Å [IrO₆ octahedron]", "O": "1 Ir at 1.88 Å, 1 Na at 2.40 Å and 4 Rb at 2.83 to 3.03 Å"}, "shortest_distances_of_other_pairs_Å": {"Na–Ir": 2.95, "Rb–Ir": 3.57, "Rb–Na": 3.77, "Rb–Rb": 3.95}, "lowest_mixture_of_other_formulas": [{"formula": "Rb3IrO5", "space_group": "P3_121", "share_of_atoms": 0.614, "formation_energy_eV_per_atom": -1.299, "structure_is_by_analogy": true}, {"formula": "Na4IrO5", "space_group": "P-1", "share_of_atoms": 0.227, "formation_energy_eV_per_atom": -1.471, "structure_is_by_analogy": true}, {"formula": "Rb4(O2)3", "space_group": "I-43d", "share_of_atoms": 0.114, "formation_energy_eV_per_atom": -1.01, "structure_is_from": "the Materials Project"}, {"formula": "Rb2O2", "space_group": "Immm", "share_of_atoms": 0.045, "formation_energy_eV_per_atom": -1.125, "structure_is_from": "the Materials Project"}], "energy_above_that_mixture_meV_per_atom": 22}, "structure": {"cell": {"a": 10.627, "c": 11.798}, "sites": [["Rb", "18e", 0.3543, 0, 0.25], ["Na", "6a", 0, 0, 0.25], ["Ir", "6b", 0, 0, 0], ["O", "36f", 0.0144, 0.1499, 0.4071]], "relaxed_in": "r²SCAN", "before_relaxation": {"source": "a guess, made by putting other elements into another crystal's structure, and relaxing or resizing it with learned potentials", "space_group": "R-3c", "cell": {"a": 10.639, "c": 11.73}, "sites": [["Rb", "18e", 0.355, 0, 0.25], ["Na", "6a", 0, 0, 0.25], ["Ir", "6b", 0, 0, 0], ["O", "36f", 0.0162, 0.1502, 0.4056]]}}, "notes_on_the_results": {"notes": ["Through its 6 O, Na shares faces with 2 Ir. Through its 6 O, Ir shares faces with 2 Na. That count leaves out Rb.", "The relaxed crystal is itself among the listed phases, one built by analogy with a form of K₃NaIrO₆.", "With spin–orbit coupling any gap is at most 0.03 eV.", "Without a U, the gap in r²SCAN of a compound with moments on an open d shell can be several times too narrow."]}, "run_times": {"relaxation_and_ground_state": ["The learned potential PET-MAD, first guess at the structure, which DFT may not use (22 atoms): 15 s on 4 vCPUs (AMD EPYC).", "r²SCAN single point, 3 runs (22 atoms): from 19 s (32 k-points, spin-polarised) to 46 s (54 k-points, spin-polarised, light settings) on 4 vCPUs (Intel Xeon), summing to 94 s.", "r²SCAN single point, 13 runs (spin-polarised): from 7 s (22 atoms, 100 k-points, light settings) to 3.3 min (44 atoms, 250 k-points) on 16 vCPUs, summing to 8.4 min.", "r²SCAN relaxation, 3 runs (22 atoms, spin-polarised): from 35 s (5×5×5 k-mesh, 6 steps) to 77 s (96 k-points, 7 steps) on 16 vCPUs (Intel Xeon), summing to 3.0 min.", "r²SCAN single point with band energies, 4 runs (44 atoms, spin-polarised): from 34 s (40 k-points, bands at 13 k-points) to 5.1 min (250 k-points, bands at 123 k-points) on 16 vCPUs, summing to 8.5 min.", "r²SCAN+SOC single point with band energies (44 atoms, 40 k-points, bands at 13 k-points): 6.1 min on 16 vCPUs (Intel Xeon).", "Together these used 7.0 vCPU-hours."]}}